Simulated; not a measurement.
{"formula": "CaPbMnCl6", "space_group": "P-31c", "property": "phonon spectrum", "method": {"name": "harmonic phonons by finite displacements in r²SCAN+U+rVV10", "program": "The DFT code for the forces and phonopy 4.13 for the interpolation, with our own scripts for the force constants and sums", "known_error": "In our tests of r²SCAN on magnetic insulators, mostly with a U, the highest optical frequency at Γ, without any longitudinal shift, was typically 1% from the measured one and at worst 35% (17 crystals), and the entropy, which lacks the spins' part, up to 22% too low (4)."}, "notes": ["The force constants are from frozen waves at 4 distinct wavevectors, on a superlattice that is at least 13 Å across.", "The LO–TO splitting is from Born charges and ε∞ found by perturbation theory with PBEsol+U, on the crystal as relaxed in PBEsol+U, with a U of 3.9 eV on Mn, so the longitudinal modes and the highest frequency are less sure than the rest.", "The sums over the modes are given whether or not the crystal survives to each temperature, and leave out anharmonicity, thermal expansion and the spins' part.", "An instability between the calculated wavevectors could be missed, as could a weak one to a uniform strain.", "The Debye temperature is that of a Debye spectrum with the same mean frequency, and can lie far from the usual one, which rests on the sound waves.", "The dispersion's lines are in the reciprocal axes of the conventional cell, and run from Γ up to the wave that doubles the primitive cell. A point with * is interpolated, which is least sure for the lowest branches, and can make a real mode imaginary. At ζ = 0 the longitudinal modes have their shift for that direction.", "The vibrations are calculated without spin–orbit coupling, which can shift them with such heavy atoms.", "The remaining notes are on the crystal's structure and ground state.", "In our tests on five chlorides and bromides, the gap in r²SCAN with a U was up to 1.5 eV too narrow.", "With spin–orbit coupling a gap in r²SCAN+U+rVV10 is usually too narrow, so it needn't be nearer the real one than the gap without.", "r²SCAN+U+rVV10 can choose the wrong magnetic order, or give one to a crystal that really has none."], "values": {"has_imaginary_modes": false, "highest_frequency_cm-1": 296, "optical_frequencies_at_gamma_cm-1": [29, 44, 44, 61, 61, 63, 65, 65, 67, 79, 80, 81, 81, 84, 84, 97, 97, 99, 112, 112, 121, 123, 137, 137, 143, 153, 153, 159, 159, 169, 169, 171, 171, 188, 188, 198, 198, 199, 207, 210, 214, 214, 216, 234, 243, 244, 244, 253, 256, 256, 296], "frequencies_at_zone_boundary_cm-1": {"M": [20, 31, 37, 43, 43, 47, 49, 50, 50, 54, 66, 73, 74, 79, 83, 92, 93, 95, 98, 108, 112, 115, 115, 121, 127, 129, 129, 132, 136, 146, 157, 157, 157, 163, 171, 180, 195, 200, 201, 203, 203, 210, 221, 223, 224, 232, 233, 233, 243, 244, 248, 262, 268, 288], "A": [29, 29, 29, 29, 43, 43, 51, 51, 68, 68, 68, 68, 77, 77, 77, 77, 82, 82, 106, 106, 106, 106, 112, 112, 141, 141, 146, 146, 146, 146, 162, 162, 162, 162, 179, 179, 179, 179, 207, 207, 207, 207, 209, 209, 217, 217, 248, 248, 251, 251, 251, 251, 295, 295], "L": [36, 36, 40, 40, 40, 40, 47, 47, 50, 50, 69, 69, 78, 78, 88, 88, 96, 96, 103, 103, 110, 110, 120, 120, 131, 131, 131, 131, 150, 150, 153, 153, 158, 158, 179, 179, 187, 187, 203, 203, 209, 209, 219, 219, 225, 225, 239, 239, 245, 245, 255, 255, 278, 278]}, "dispersion_cm-1": {"(ζ, 0, 0)": {"ζ = 0": [0, 0, 0, 29, 44, 44, 61, 61, 63, 65, 65, 67, 79, 80, 81, 81, 84, 92, 97, 99, 102, 112, 112, 121, 123, 137, 142, 143, 153, 153, 159, 165, 169, 169, 171, 175, 188, 188, 198, 199, 207, 210, 214, 214, 216, 224, 234, 243, 244, 253, 256, 256, 290, 296], "ζ = 1/4*": [18, 30, 35, 38, 44, 46, 50, 53, 55, 62, 67, 71, 76, 78, 82, 84, 88, 90, 97, 103, 108, 115, 115, 118, 124, 134, 141, 145, 149, 151, 153, 155, 157, 168, 174, 181, 182, 184, 200, 204, 208, 210, 216, 217, 220, 226, 234, 240, 250, 250, 252, 261, 278, 289], "ζ = 1/2": [20, 31, 37, 43, 43, 47, 49, 50, 50, 54, 66, 73, 74, 79, 83, 92, 93, 95, 98, 108, 112, 115, 115, 121, 127, 129, 129, 132, 136, 146, 157, 157, 157, 163, 171, 180, 195, 200, 201, 203, 203, 210, 221, 223, 224, 232, 233, 233, 243, 244, 248, 262, 268, 288]}, "(ζ, ζ, 0)": {"ζ = 0": [0, 0, 0, 29, 44, 44, 61, 61, 63, 65, 65, 67, 79, 80, 81, 81, 84, 92, 97, 99, 102, 112, 112, 121, 123, 137, 142, 143, 153, 153, 159, 165, 169, 169, 171, 175, 188, 188, 198, 199, 207, 210, 214, 214, 216, 224, 234, 243, 244, 253, 256, 256, 290, 296], "ζ = 1/3*": [38, 38, 42, 42, 43, 43, 48, 48, 58, 58, 59, 59, 66, 77, 88, 88, 103, 103, 106, 106, 113, 113, 118, 118, 123, 123, 133, 133, 144, 147, 152, 155, 155, 162, 177, 177, 186, 190, 201, 201, 212, 214, 214, 223, 223, 227, 234, 234, 243, 243, 262, 262, 265, 283], "ζ = 1/2": [20, 31, 37, 43, 43, 47, 49, 50, 50, 54, 66, 73, 74, 79, 83, 92, 93, 95, 98, 108, 112, 115, 115, 121, 127, 129, 129, 132, 136, 146, 157, 157, 157, 163, 171, 180, 195, 200, 201, 203, 203, 210, 221, 223, 224, 232, 233, 233, 243, 244, 248, 262, 268, 288]}, "(0, 0, ζ)": {"ζ = 0": [0, 0, 0, 36, 44, 44, 61, 61, 63, 65, 65, 67, 79, 81, 81, 84, 84, 86, 97, 97, 99, 112, 112, 121, 137, 137, 139, 143, 153, 153, 159, 159, 169, 169, 171, 171, 188, 188, 198, 198, 207, 210, 214, 214, 216, 217, 243, 244, 244, 253, 256, 256, 290, 296], "ζ = 1/4*": [15, 15, 23, 39, 39, 41, 58, 62, 62, 62, 70, 70, 76, 76, 80, 82, 82, 85, 101, 101, 104, 110, 110, 119, 139, 140, 140, 142, 151, 151, 160, 160, 165, 165, 174, 174, 184, 184, 202, 202, 208, 210, 212, 212, 216, 217, 245, 247, 247, 251, 255, 255, 292, 296], "ζ = 1/2": [29, 29, 29, 29, 43, 43, 51, 51, 68, 68, 68, 68, 77, 77, 77, 77, 82, 82, 106, 106, 106, 106, 112, 112, 141, 141, 146, 146, 146, 146, 162, 162, 162, 162, 179, 179, 179, 179, 207, 207, 207, 207, 209, 209, 217, 217, 248, 248, 251, 251, 251, 251, 295, 295]}}, "density_of_states": {"bin_width_cm-1": 20, "percent_of_modes": [0, 6, 12, 8, 8, 9, 7, 10, 5, 5, 10, 7, 7, 3, 2]}, "mean_frequency_cm-1": 142, "mean_frequency_by_element_cm-1": {"Ca": 188, "Pb": 62, "Mn": 147, "Cl": 147}, "debye_temperature_of_the_mean_frequency_K": 273, "widest_gap_cm-1": 0, "zero_point_energy_meV_per_atom": 26.4, "vibrational_free_energy_meV_per_atom": {"50 K": 25, "100 K": 19, "200 K": -5, "298 K": -40, "600 K": -192, "1000 K": -454}, "vibrational_entropy_J_per_K_mol_atoms": {"50 K": 6.4, "100 K": 15.8, "200 K": 29.9, "298 K": 39.2, "600 K": 56.2, "1000 K": 68.8}, "isochoric_heat_capacity_J_per_K_mol_atoms": {"50 K": 9.7, "100 K": 17.5, "200 K": 22.5, "298 K": 23.8, "600 K": 24.6, "1000 K": 24.8}, "isochoric_specific_heat_at_298_K_J_per_g_K": 0.415, "mean_on_site_force_constant_N_per_m": {"Ca": 99, "Pb": 65, "Mn": 83, "Cl": 55}, "rms_displacement_along_one_axis_at_298_K_Å": {"Ca": 0.139, "Pb": 0.131, "Mn": 0.137, "Cl": 0.167}, "rms_displacement_along_one_axis_at_0_K_Å": {"Ca": 0.057, "Pb": 0.041, "Mn": 0.054, "Cl": 0.067}, "rms_displacement_by_axis_at_298_K_Å": {"Ca": {"c": 0.161, "perpendicular to c": 0.126}, "Pb": {"c": 0.126, "perpendicular to c": 0.134}, "Mn": {"c": 0.153, "perpendicular to c": 0.128}, "Cl": {"c": 0.18, "perpendicular to c": 0.16}}}, "structure": {"cell": {"a": 6.768, "c": 12.244}, "sites": [["Ca", "2c", "1/3", "2/3", 0.25], ["Pb", "2b", 0, 0, 0], ["Mn", "2d", "2/3", "1/3", 0.25], ["Cl", "12i", 0.0201, 0.3663, 0.6305]], "relaxed_in": "r²SCAN+U+rVV10 (U = 1.7 eV on Mn)", "starting_structure": "a calculated one from the Alexandria database"}, "ground_state": {"method": "r²SCAN+U+rVV10", "program": "dft", "energy_above_hull_meV_per_atom": 30, "magnetic_order": "antiferromagnetic"}, "notes_on_the_results": {"notes": ["The optical frequencies at Γ are without the shift of the longitudinal modes, which takes none above the highest.", "The zone's boundary is listed only where a wave doubles the cell. The softest mode there has 55% of its kinetic energy on Pb, 30% on Cl and 11% on Ca, and moves the atoms mostly perpendicular to c.", "The spectrum has no gap wider than 6 cm⁻¹.", "The forces are those of its calculated antiferromagnetic order at 0 K."]}, "run_times": {"this_property": ["r²SCAN+U+rVV10 single point (18 atoms, 24 k-points, spin-polarised): 51 s on 4 vCPUs (Intel Xeon).", "r²SCAN+U+rVV10 single point, 47 runs (spin-polarised): from 7 s (18 atoms, 24 k-points) to 1.9 min (36 atoms, 12 k-points) on 16 vCPUs, summing to 32 min.", "PBEsol+U single point, 2 runs (18 atoms, spin-polarised): 18 s (32 k-points) and 48 s (108 k-points) on 4 vCPUs (Intel Xeon).", "PBEsol+U relaxation (18 atoms, 32 k-points, spin-polarised, 5 steps): 17 s on 16 vCPUs (Intel Xeon).", "PBEsol+U single point with band energies, 2 runs (18 atoms, 108 k-points, spin-polarised): 20 s (bands at 13 k-points) and 26 s (bands at 25 k-points) on 16 vCPUs (Intel Xeon).", "PBEsol+U DFPT permittivity and Born charges with their ground state (18 atoms, 32 k-points, further k-points of its own for the field's response, spin-polarised): 21 s on 16 vCPUs (AMD EPYC).", "phonopy, phonon spectrum and thermal properties from given force constants (18 atoms): 3 s on 4 vCPUs (AMD EPYC).", "phonopy, phonon density of states from given force constants (18 atoms): 2 s on 4 vCPUs (AMD EPYC).", "phonopy, phonon dispersion from given force constants (18 atoms): 1 s on 4 vCPUs (AMD EPYC).", "Together these used 9.1 vCPU-hours."]}}